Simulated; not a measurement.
{"title": "SiH₂* → SiH* + H*, bridging neighbouring atoms of two dimers in one row (Ge and Ge) on Si(001)-2×1", "sort": "decomposition of an adsorbed fragment", "process": "epitaxy on Si from the vapour, or its doping, pretreatment or contamination", "equation": "SiH₂* → SiH* + H*", "surface": "Si(001)-2×1: rows of dimers, eight to a cell. It is clean but for the reacting site. The site is neighbouring atoms of two dimers in one row (Ge and Ge), which the group bridges. In the equation, * marks a group on the surface.", "series": [{"series": "decomposition of an adsorbed fragment, as the site's atoms change (reaction: SiH₂* → SiH* + H*; crystal: Si; face: (001)-2×1; cover of the other sites: none; site: neighbouring atoms of two dimers in one row, bridged)", "what_changes": "the site's atoms", "here": "bridging neighbouring atoms of two dimers in one row (Ge and Ge)"}, {"series": "decomposition of an adsorbed fragment, as the site changes (reaction: SiH₂* → SiH* + H*; crystal: Si; face: (001)-2×1; cover of the other sites: none; site's atoms: Ge and Ge)", "what_changes": "the site", "here": "bridging neighbouring atoms of two dimers in one row (Ge and Ge)"}], "method": {"slab": "The slab has 7 atomic layers, and was built at the bulk's r²SCAN+rVV10 lattice constants. Its lowest two layers are held, as is the underside's ending of H. The top's reconstruction and cover were chosen, and weren't tested against others. For this record DFT relaxed all but the 64 held atoms of the slab's 147 (Ge₂Si₁₁₁H₃₄), in a periodic cell of 15.37 by 15.37 Å at 90° (2.36 nm²) that is 25 Å high.", "dft": "Plane-wave PAW DFT in our DFT code, with a cutoff of 510 eV (around which the plane waves fade out), the single k-point (0.25, 0.25), Gaussian smearing of 0.02 eV and a dipole correction. Structures were converged on r²SCAN+rVV10's own forces, to 0.03 eV/Å unless a doubt says otherwise, by our optimiser, in which a learned potential only chooses the next point. Each energy is then a single point with a search for lower electronic states, magnetic ones included. The values in HSE06-D3(BJ), rev-vdW-DF2 and RPBE are such single points on r²SCAN+rVV10's structures, and not those methods' own minima or saddles. RPBE has no dispersion term, so can put a state that dispersion binds, as it does a large adsorbed molecule, far too high.", "search": "Paths were searched with the potential PET-MAD (PET-MAD-S 1.6, learned from r²SCAN without spin), with D3(BJ) added. From 4 choices of reacting atoms it relaxed 100 poses with the bonds half made, tried to climb from 7 of them to saddles, and drove the bonds from 10 other starts, and found 16 paths, repeats included. The choices were of these sorts: the group's H moves to a surface Si atom that is bonded to its site; the group's H moves to a surface Si atom that is three or more bonds from its site. 4 of the lowest paths were then tried in DFT. The record gives one that runs downhill from the gas if there is one, and otherwise the lowest, preferring those without side reactions. Each saddle has a negative curvature in DFT, and was followed down on both sides. A lower path, or another reaction altogether, may exist.", "zero_point_terms": "They are harmonic, from the vibrations of 8 atoms at and around the reacting bonds, with all the others held. Each is for r²SCAN+rVV10's own states, and needn't suit a method whose value is between others. ", "warnings": "The optimiser's points go through the program's interface for dynamics, which can warn of a trajectory's energy whenever the search jumps to an unrelated structure. A real change of electronic state at a given structure shows against its single point, and is then listed as a doubt."}, "known_errors": ["This sort of step missed our check against measurements. Against a barrier that we estimated from the measured lifetime of SiH₃ on Si(001) and an assumed prefactor, with zero-point terms added and the lowest of our mechanisms, r²SCAN+rVV10 was 0.34 eV too low (36% of its size). On the same structures the error was 0.34 eV (37%) in HSE06-D3(BJ), 0.53 eV (56%) in rev-vdW-DF2, 0.40 eV (43%) in RPBE.", "In 94 random steps of this kind, a second search with two to four times the tries found a path more than 0.1 eV lower, or one with no barrier, in 6, where barriers averaged 1.0 eV. Six slower ones hadn't ended, and neither search can find a mechanism that wasn't among its routes.", "On our structures, mostly of non-metals, VASP's single points repeated 133 of r²SCAN+rVV10's barriers to 0.008 eV on average (1% of their mean size), and 159 reaction energies to 0.012 eV (1%). A finer k-mesh moved such values by under 0.01 eV on average (under 1%), and by 0.17 eV at most.", "Energies are electronic ones, extrapolated to no smearing, with no zero-point, thermal or entropy terms and no spin–orbit coupling. They hold for this slab and coverage, and the slab's size wasn't varied for this case."], "doubts": ["Some of these results are doubtful; see the notes after them."], "reacting_bonds": {"site_and_mechanism": "the group's H moves to a surface Si atom that is bonded to its site", "bonds_to_form": ["H147–Si16"], "bonds_to_break": ["Si145–H147"]}, "outcome": "One saddle was found on the path.", "values": [{"quantity": "barrier", "definition": "The energy of the saddle less that of the surface before the step. The path itself starts 0.14 eV above the latter, and no barrier between those two was calculated.", "eV": {"r²SCAN+rVV10": 1.02, "HSE06-D3(BJ)": 1.15, "rev-vdW-DF2": 0.73, "RPBE": 0.79}, "agreement": "The slab's 3 methods with dispersion span 0.42 eV, or 41% of r²SCAN+rVV10's value.", "zero_point_term_to_add_eV": {"r²SCAN+rVV10": -0.09}}, {"quantity": "reverse barrier", "definition": "The energy of the saddle less that of the path's end.", "eV": {"r²SCAN+rVV10": 0.92, "HSE06-D3(BJ)": 0.93, "rev-vdW-DF2": 0.78, "RPBE": 0.82}, "agreement": "The slab's 3 methods with dispersion span 0.15 eV, or 16% of r²SCAN+rVV10's value.", "zero_point_term_to_add_eV": {"r²SCAN+rVV10": -0.08}}, {"quantity": "reaction energy", "definition": "The energy of the path's end less that of the surface before the step. It's negative where the step releases energy. The product is the minimum in which this path ends, and may not be the lowest.", "eV": {"r²SCAN+rVV10": 0.1, "HSE06-D3(BJ)": 0.22, "rev-vdW-DF2": -0.05, "RPBE": -0.02}, "agreement": "The slab's 3 methods with dispersion disagree on the sign, and span 0.27 eV.", "zero_point_term_to_add_eV": {"r²SCAN+rVV10": -0.01}}, {"quantity": "reaction energy to the lowest product found", "definition": "The same equation's energy, to the lowest product of a separate search over sites and conformers, which a learned potential proposed and DFT relaxed. No path to that product was calculated. This case's series take this value. Its route or site, before it relaxed: the group's H moves to a surface Si atom that is bonded to its site. In it Si16 is bonded to H147, Si28, Si32 and Ge15; Si145 is bonded to H146, Ge15, Ge11 and Si27; H147 is bonded to Si16.", "eV": {"r²SCAN+rVV10": -0.46, "HSE06-D3(BJ)": -0.46, "rev-vdW-DF2": -0.65, "RPBE": -0.54}, "agreement": "The slab's 3 methods with dispersion agree on the sign, and span 0.19 eV, or 41% of r²SCAN+rVV10's value. RPBE, without dispersion, has the same sign as r²SCAN+rVV10."}], "rate_constants": {"about": "log₁₀ of rates in s⁻¹ over one saddle at one site, by harmonic transition-state theory. Each takes its method's energies, and r²SCAN+rVV10's quantum vibrations of the atoms that the zero-point terms cover, with those under 50 cm⁻¹ raised to that. The spread is that of the methods with dispersion. It isn't the whole error, since tunnelling, other paths, anharmonic motion and the other atoms' entropy are left out. None is given where a barrier is too low for the theory, or from a molecule that the method binds by under 3kT. They haven't been checked against measurements, and aren't rates of growth or etching.", "tables": [{"of": "From the surface before the step over the saddle.", "rates": [{"celsius": 400, "log10_per_second": {"r²SCAN+rVV10": 5.9, "HSE06-D3(BJ)": 4.9, "rev-vdW-DF2": 8.0, "RPBE": 7.6}, "spread_in_decades": 3.1}, {"celsius": 600, "log10_per_second": {"r²SCAN+rVV10": 7.5, "HSE06-D3(BJ)": 6.8, "rev-vdW-DF2": 9.2, "RPBE": 8.9}, "spread_in_decades": 2.4}, {"celsius": 800, "log10_per_second": {"r²SCAN+rVV10": 8.6, "HSE06-D3(BJ)": 8.0, "rev-vdW-DF2": 9.9, "RPBE": 9.7}, "spread_in_decades": 1.9}, {"celsius": 1000, "log10_per_second": {"r²SCAN+rVV10": 9.3, "HSE06-D3(BJ)": 8.8, "rev-vdW-DF2": 10.4, "RPBE": 10.2}, "spread_in_decades": 1.6}]}, {"of": "Backwards from the path's end over the saddle. ", "rates": [{"celsius": 400, "log10_per_second": {"r²SCAN+rVV10": 6.8, "HSE06-D3(BJ)": 6.7, "rev-vdW-DF2": 7.8, "RPBE": 7.6}, "spread_in_decades": 1.1}, {"celsius": 600, "log10_per_second": {"r²SCAN+rVV10": 8.3, "HSE06-D3(BJ)": 8.2, "rev-vdW-DF2": 9.1, "RPBE": 8.9}, "spread_in_decades": 0.9}, {"celsius": 800, "log10_per_second": {"r²SCAN+rVV10": 9.2, "HSE06-D3(BJ)": 9.2, "rev-vdW-DF2": 9.9, "RPBE": 9.7}, "spread_in_decades": 0.7}, {"celsius": 1000, "log10_per_second": {"r²SCAN+rVV10": 9.9, "HSE06-D3(BJ)": 9.8, "rev-vdW-DF2": 10.4, "RPBE": 10.3}, "spread_in_decades": 0.6}]}]}, "notes": ["HSE06-D3(BJ)'s values are less sure, since the program warned of the surface before the step, the saddle and the path's end (dispersion reference change)."], "states": {"about": "All of these are r²SCAN+rVV10's, unless a key names another method. An atom's number is its place in the cell, and a bonded neighbour is any atom within about 1.3 times the sum of the covalent radii, which at a saddle can be a mere contact. Energies count from the surface before the step, with any arriving gas far away. An imaginary wavenumber is from DFT's curvature along a direction that the optimiser's model gave, so its size is a lower limit. Stiff vibrations are the harmonic ones above 1300 cm⁻¹, of the atoms around the reacting bonds alone. Bader's charges are left out where their basins were doubtful, and on a slab with covalent bonds between like atoms, where their signs can mislead. Löwdin's are on another scale, and are too positive by the electrons that their orbitals miss, as their mean shows. Atoms' moments are Hirshfeld's. A slab's gap and edges are those of the whole thin slab at its k-points, surface states and underside included, so they aren't the material's own. Those points omit Γ, so they can overstate even the slab's gap, and serve only to compare states. The dipole is the whole cell's, and is positive where its positive end is on top.", "in_order": [{"state": "the surface before the step", "is": "a minimum", "energy_eV": 0.0, "lengths_Å": {"H147–Si16": 4.52, "Si145–H147": 1.49}, "stiff_vibrations_per_cm": [2158, 2184], "bonded_neighbours_Å": {"Si16": "Si28 2.34, Si32 2.34, Ge15 2.44", "Si145": "H147 1.49, H146 1.49, Ge11 2.44, Ge15 2.45", "H147": "Si145 1.49"}, "loewdin_charges_e": {"Si16": 0.07, "Si145": 0.41, "H147": -0.05, "mean of all atoms": 0.04}, "moments_muB": {"cell": 0.0, "Si12": 0.57, "Si16": -0.56}, "gap_eV": {"r²SCAN+rVV10": 0.54, "HSE06-D3(BJ)": 0.89}, "band_edges_from_the_vacuum_eV": {"r²SCAN+rVV10": {"highest_filled": -5.13, "lowest_empty": -4.59}, "HSE06-D3(BJ)": {"highest_filled": -5.27, "lowest_empty": -4.38}}, "dipole_e_Å": -0.14}, {"state": "the path's start", "is": "a minimum", "energy_eV": 0.14, "lengths_Å": {"H147–Si16": 4.42, "Si145–H147": 1.49}}, {"state": "the saddle", "is": "a saddle", "energy_eV": 1.02, "lengths_Å": {"H147–Si16": 1.8, "Si145–H147": 1.71}, "angles_deg": {"Si145–H147–Si16": 114}, "imaginary_wavenumber_per_cm": 373, "stiff_vibrations_per_cm": [2112], "bonded_neighbours_Å": {"Si16": "H147 1.80, Si28 2.33, Si32 2.38, Ge15 2.43", "Si145": "H146 1.50, H147 1.71, Ge15 2.46, Ge11 2.51", "H147": "Si145 1.71, Si16 1.80"}, "loewdin_charges_e": {"Si16": 0.11, "Si145": 0.36, "H147": -0.05, "mean of all atoms": 0.04}, "gap_eV": {"r²SCAN+rVV10": 0.47, "HSE06-D3(BJ)": 0.73}, "dipole_e_Å": -0.13}, {"state": "the path's end", "is": "a minimum", "energy_eV": 0.1, "lengths_Å": {"H147–Si16": 1.49, "Si145–H147": 3.4}, "stiff_vibrations_per_cm": [2110, 2148], "bonded_neighbours_Å": {"Si16": "H147 1.49, Si28 2.32, Si32 2.32, Ge15 2.42", "Si145": "H146 1.50, Ge11 2.36, Ge15 2.64, Si12 2.45", "H147": "Si16 1.49"}, "loewdin_charges_e": {"Si16": 0.18, "Si145": 0.31, "H147": -0.05, "mean of all atoms": 0.04}, "gap_eV": {"r²SCAN+rVV10": 0.64, "HSE06-D3(BJ)": 1.01}, "dipole_e_Å": -0.14, "other_bonds_since_the_reactants": "Si12–Si145 formed"}]}, "structures": {"about": "Positions in Å of the reacting groups and the atoms that hold them, with the vacuum along +z. The slab is periodic in its plane, so two bonded atoms may be printed a cell apart. The minima and saddles are r²SCAN+rVV10's.", "the path's start": "Ge11 8.35 7.87 15.04; Si12 10.70 7.74 14.52; Ge15 8.48 11.36 15.03; Si16 10.96 11.47 15.31; Si28 11.48 9.75 13.74; Si32 11.43 13.30 13.85; Si145 7.62 9.65 16.57; H146 6.14 9.57 16.48; H147 8.02 9.56 18.00", "the saddle": "Ge11 8.33 7.84 15.12; Si12 10.70 7.77 14.69; Ge15 8.36 11.39 14.98; Si16 10.79 11.45 14.94; Si28 11.48 9.66 13.63; Si32 11.48 13.44 13.83; Si145 9.11 9.71 16.61; H146 8.94 9.75 18.10; H147 10.66 10.39 16.39", "the path's end": "Ge11 8.19 7.73 14.85; Si12 10.66 7.92 14.99; Ge15 8.59 11.22 15.12; Si16 10.98 11.50 14.88; Si28 11.45 9.63 13.60; Si32 11.49 13.46 13.74; Si145 9.16 9.07 16.54; H146 9.17 8.89 18.03; H147 11.60 11.43 16.24"}, "notes_on_the_results": {"doubts": ["A further relaxation, which began with an unpaired electron on each lone dangling bond, lowered the surface before the step by 0.28 eV in r²SCAN+rVV10, and the values use that form. The way to it wasn't calculated, and any other state with two such bonds may be too high by about as much.", "The program warned of the lowest product in HSE06-D3(BJ) (dispersion reference change)."]}, "run_times": ["relaxations with the learned potential PET-MAD and D3(BJ) (147 atoms): 39 s on 8 vCPUs (Intel Xeon).", "r²SCAN+rVV10 relaxation in our DFT code, with the learned potential PET-MAD choosing the steps, 7 runs (147 to 149 atoms): 44 to 728 s each on 16 vCPUs (AMD EPYC, Intel Xeon).", "r²SCAN+rVV10 single point in our DFT code, with a search for lower electronic states, 9 runs (147 atoms): 166 to 306 s each on 16 vCPUs (AMD EPYC).", "search for the step's paths with the learned potential PET-MAD and D3(BJ) (147 atoms): 1,093 s on 16 vCPUs (AMD EPYC).", "r²SCAN+rVV10 search for saddles and their ends in our DFT code, with the learned potential PET-MAD choosing the steps (147 atoms): 2,981 s on 16 vCPUs (AMD EPYC).", "rev-vdW-DF2 single point in our DFT code, with a search for lower electronic states, 2 runs (147 atoms): 175 to 181 s each on 16 vCPUs (AMD EPYC, Intel Xeon).", "RPBE single point in our DFT code, with a search for lower electronic states, 2 runs (147 atoms): 113 to 138 s each on 16 vCPUs (AMD EPYC, Intel Xeon).", "HSE06-D3(BJ) single point in our DFT code, with a search for lower electronic states, 2 runs (147 atoms): 725 to 1,811 s each on 16 vCPUs (Intel Xeon).", "rev-vdW-DF2 single points on 2 structures in our DFT code, with a search for lower electronic states (147 atoms): 286 s on 16 vCPUs (AMD EPYC).", "RPBE single points on 2 structures in our DFT code, with a search for lower electronic states (147 atoms): 197 s on 16 vCPUs (Intel Xeon).", "HSE06-D3(BJ) single points on 2 structures in our DFT code, with a search for lower electronic states (147 atoms): 3,768 s on 16 vCPUs (Intel Xeon).", "r²SCAN+rVV10 force constants by finite differences in our DFT code, 3 runs (147 atoms): 635 to 3,414 s each on 16 vCPUs (AMD EPYC).", "search for the lowest product with the learned potential PET-MAD and D3(BJ) (147 atoms): 399 s on 16 vCPUs (AMD EPYC)."]}